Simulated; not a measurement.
{"formula": "Sr2Al", "space_group": "C2/m", "property": "magnetic ground state among collinear orders", "method": {"name": "r²SCAN", "program": "dft", "known_error": "On metals with no moment on V to Ni or in an f shell in our tests, it told rightly whether a magnet has a net moment or is an antiferromagnet in 4 of 7, gave moments to 7 of 18 that have no magnetic order, and made weak magnets' moments several times too large. Its competing phases and elements may have used any of our builds. Put on one zero, their energies agreed within 0.13 meV per atom in nine of ten, but about one magnetic run in fifty ended in another state."}, "notes": ["The moments are spins alone, and a site's is that within a sphere whose radius is about 0.4 of its atom's shortest bond.", "A label such as Sr1 counts that element's sites, in the structure's order."], "caution": "Some of these results are doubtful; see the notes after them.", "values": {"magnetic_order": "antiferromagnetic", "kind_of_order_is_decided_in_this_method": true, "net_moment_μB_per_formula_unit": 0.0, "site_moments_μB": {"Sr1": [0.01, -0.01], "Sr2": [0.01, -0.01], "Al": [0.06, -0.06]}, "list_of_orders": [{"order": "the ground state's order (spins opposed in all of the Al–Al pairs at 2.70 Å)", "energy_meV_per_magnetic_atom": -21}, {"order": "parallel spins", "energy_meV_per_magnetic_atom": 0}, {"order": "spins opposed in all of the Al–Al pairs at 2.70 Å and 1/3 of the Al–Sr1 pairs at 3.40 Å", "energy_meV_per_magnetic_atom": 1.8}]}, "structure": {"cell": {"a": 16.877, "b": 4.523, "c": 6.751, "beta": 101.47}, "sites": [["Sr", "4i", 0.0831, 0, 0.2905], ["Sr", "4i", 0.342, 0, 0.1726], ["Al", "4i", 0.2653, 0, 0.6141]], "relaxed_in": "r²SCAN", "starting_structure": "a calculated one from the Alexandria database"}, "ground_state": {"method": "r²SCAN", "program": "dft", "energy_above_hull_meV_per_atom": null}, "notes_on_the_results": {"notes": ["By their coarse meshes of k-points, the list's energies can be several meV off.", "Spins are opposed in all of the Al–Al pairs at 2.73 Å. Each spin is spread over several atoms or lies between them. The spin density's absolute value adds up to 0.93 μB per formula unit, and the moments within atomic spheres, without their signs, to 0.09. The state that counts as parallel spins has a net moment of 0.20 μB per formula unit, though part of that state's own spin density is opposed, so that its absolute value adds up to 0.78. DFT often gives a metal weak moments that the real one lacks, so this one's may not be real.", "This is the lowest state found from 17 collinear starts. The list's distances and energies, per Al, are from rougher runs with fewer k-points, on the structure relaxed from parallel spins. With the two compared states relaxed and with the full k-points, this state lies 25 meV per Al below parallel spins. Most of the moment lies outside the spheres of the atoms that count as magnetic, so these energies aren't couplings between those atoms' spins. The list leaves out the starts that lost their opposed spins, or that were compared only on other k-points, and some higher states."]}}